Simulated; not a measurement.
{"formula": "FeAl2O4", "space_group": "Imma", "property": "refractive index and optical absorption", "method": {"name": "r²SCAN+U by independent particles, moved to HSE06's gap, without excitons, local fields, phonons or spin–orbit coupling", "program": "dft", "known_error": "We have no test on magnets, and in our tests on 54 other crystals with direct gaps over 1.2 eV, it missed the refractive index measured below the gap by 3% on average."}, "notes": ["In a magnet one shift for all transitions is crude, and those within an ion's own shell, which colour many such crystals, are missing.", "The onsets share the error of HSE06's gap. In our tests on 44 magnetic insulators of 3d metals, HSE06 missed the measured gap, mostly an edge of absorption, by 0.7 eV on average, and was usually too wide.", "The remaining notes are on the crystal's structure and ground state.", "In our tests on oxides, the gap in r²SCAN with a U missed measured ones by 0.5 eV on average, and was about as often too wide as too narrow.", "r²SCAN+U can choose the wrong magnetic order, or give one to a crystal that really has none."], "caution": "The crystal's structure or ground state is in some doubt; see the notes after the results.", "values": {"refractive_index_at_long_wavelengths": 1.82, "electronic_permittivity": 3.32, "refractive_index_at_589_nm": 1.85, "refractive_index_at_589_nm_by_polarisation": {"along a": 1.85, "along b": 1.85, "along c": 1.84}, "birefringence_at_long_wavelengths": 0.012, "birefringence_at_589_nm": 0.013, "abbe_number": 45, "onset_of_direct_absorption_at_1_per_μm_eV": 4.44, "onset_above_band_gap_eV": 1.28, "onset_of_direct_absorption_at_10_per_μm_eV": 6.08, "direct_absorption_at_589_nm_per_μm": 0, "efficiency_of_an_ideal_solar_cell_0.5_μm_thick_by_direct_absorption_percent": 0.1}, "measured": ["Measured on FeAl2O4 (hercynite, Fd-3m): refractive index 1.835 (at 589 nm).", "Measured on FeAl2O4 (spinel, Fd-3m): refractive index 1.83 (at 589 nm).", "Measured on FeAl2O4 (hercynite, Fd-3m): refractive index 1.8 (at 589 nm).", "Measured on FeAl2O4 (hercynite, Fd-3m): refractive index 1.8 (at 589 nm, approximate value)."], "structure": {"cell": {"a": 5.63, "b": 5.813, "c": 8.232}, "sites": [["Fe", "4c", 0.25, 0.25, 0.25], ["Al", "4a", 0, 0, 0], ["Al", "4e", 0, 0.25, 0.6355], ["O", "8h", 0, 0.0087, 0.7691], ["O", "8i", 0.2354, 0.25, 0.9924]], "relaxed_in": "r²SCAN+U (U = 2.5 eV on Fe)", "starting_structure": "a calculated one from the Alexandria database"}, "ground_state": {"method": "r²SCAN+U", "program": "dft", "energy_above_hull_meV_per_atom": 73, "magnetic_order": "antiferromagnetic"}, "notes_on_the_results": {"notes": ["Every transition is moved up by 0.45 eV, which makes the least direct gap 3.15 eV, as in HSE06. That is also its band gap.", "The transition across r²SCAN+U's least direct gap is forbidden or nearly so: its Kane energy 2|p|²/m is under 0.01 eV. The first transition at that point whose mean Kane energy is 1 eV or more lies 2.57 eV higher.", "Direct absorption that is under 1 per μm, but can still matter in a thick piece, begins at the least direct gap of 3.15 eV.", "Some polarisation reaches 1 per μm at 4.34 eV, and at 4.66 eV all of them do, a spread of 0.32 eV. By axis, it is first reached at 4.52 eV along a, 4.34 eV along b and 4.66 eV along c.", "Up to 10 eV, the mean ε₂, smoothed by 0.1 eV, has peaks of 0.44 at 4.8 eV, 2.0 at 8.0 eV and 2.9 at 9.5 eV.", "Sunlight (AM1.5G) offers 1.2 mA/cm² above the band gap of 3.15 eV, of which a film 500 nm thick on a mirror, with no reflection at its front, absorbs 0.0. With only the radiative loss of a perfect absorber with that gap, a film's efficiency would be 0.1%.", "The remaining notes are on the crystal's structure and ground state.", "The crystal lies 73 meV per atom above another structure of this formula, one from the Materials Project in space group I4_1/amd.", "The lowest calculated mixture of competing phases rests on the fitted energy of Fe, with which that metal's compounds are usually off by 0.1 eV for each of its atoms, and seldom by over 0.3. Alloys and other metal-rich compounds of Fe are left out in r²SCAN+U, and one of them might lower the mixture."]}, "run_times": {"this_property": ["HSE06 single point with band energies, 2 runs (28 atoms, 36 k-points, bands at 6 k-points, spin-polarised): 62 to 77 s each on 16 vCPUs (Intel Xeon).", "PBEsol+U single point, 2 runs (28 atoms, 12 k-points, spin-polarised): 9 to 15 s each on 4 vCPUs (Intel Xeon).", "PBEsol+U search for the lowest filling of the orbitals (28 atoms, 12 k-points, spin-polarised, light settings): 45 s on 4 vCPUs (Intel Xeon).", "r²SCAN+U single point with independent-particle optics (28 atoms, 150 k-points, 75-point k-mesh for the optics, 179 bands, k·p interpolation between the k-points, spin-polarised): 34 s on 16 vCPUs (AMD EPYC).", "r²SCAN+U single point with independent-particle optics (28 atoms, 150 k-points, 1 k-point for the optics, 60 empty bands, spin-polarised): 27 s on 16 vCPUs (AMD EPYC).", "Together these used 58 vCPU-minutes."]}}